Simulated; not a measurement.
{"formula": "KCaNpCl6", "space_group": "P-31c", "property": "magnetic ordering temperature, exchange couplings and magnons", "method": {"name": "r²SCAN+U (U = 1 eV on Np) fit to collinear orders' energies, with a classical Monte Carlo", "program": "The DFT code and UppASD 6.0.2", "known_error": "Our tests had too few crystals with such spins to give its error."}, "notes": ["These values belong to the calculated collinear order, which may well not be the real one, and another order would have others.", "The couplings are from the energies of collinear orders, with the relaxed crystal held. 9 runs were made, in cells of up to 36 atoms. The k-meshes have 8 to 32 points.", "The remaining notes are on the crystal's structure and ground state.", "The ground state's moments on neptunium are the spins alone, without the orbital moments that spin–orbit coupling brings. The real moments on neptunium, and their order, may be quite different, or they may vanish.", "With spin–orbit coupling a gap in r²SCAN+U is usually too narrow, so it needn't be nearer the real one than the gap without.", "r²SCAN+U can choose the wrong magnetic order, or give one to a crystal that really has none."], "caution": "Some of these results are doubtful; see the notes after them.", "structure": {"cell": {"a": 7.233, "c": 13.049}, "sites": [["K", "2b", 0, 0, 0], ["Ca", "2c", "1/3", "2/3", 0.25], ["Np", "2d", "2/3", "1/3", 0.25], ["Cl", "12i", -0.0029, 0.3614, 0.6356]], "relaxed_in": "r²SCAN+U (U = 1 eV on Np)", "starting_structure": "a calculated one from the Alexandria database"}, "values": {"curie_temperature_K": null}, "ground_state": {"method": "r²SCAN+U", "program": "dft", "energy_above_hull_meV_per_atom": 40, "magnetic_order": "ferromagnetic", "kind_of_order_is_decided_in_this_method": false}, "notes_on_the_results": {"notes": ["Because of the f moments of Np, none of the figures below is given as a value.", "They are fitted to E = −Σ J e·e over pairs of unit vectors, so a positive J favours parallel spins. There are 2 couplings, out to 7.7 Å, which take in those of longer bonds. The fit misses the energies by 0.00 meV per spin, where those energies span 0.02 meV per spin. The spins are Np 4.0 μB, by the orders' net moments. Spin–orbit coupling is left out, and the functional describes the f moments of Np badly, so what follows may be far from the truth.", "No coupling reaches 0.01 meV, so its spins are as good as free, and there are no values.", "The remaining notes are on the crystal's structure and ground state.", "The magnetic order is undecided, since the lowest states are too close to rank with confidence. The spins lie 7.2 Å or more apart and hardly couple, so they would be paramagnetic at all but the lowest temperatures."]}, "run_times": {"this_property": ["r²SCAN+U single point, 2 runs (18 atoms, 32 k-points, spin-polarised): 46 to 55 s each on 4 vCPUs (AMD EPYC).", "r²SCAN+U single point, 7 runs (36 atoms, spin-polarised): from 26 s (8 k-points) to 76 s (12 k-points) on 16 vCPUs, summing to 5.8 min.", "Together these used 1.7 vCPU-hours."]}}